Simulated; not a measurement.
{"material": "amorphous Sb₂₃Se₇₇", "nominal_atomic_percent": {"Sb": 23.0, "Se": 77.0}, "how_its_cells_were_made": "A learned potential (a NEP) cooled 6 melts of about 100 atoms (starting temperature 1200 K) at 0.7 K/ps, under 0.3 GPa, and another, PET-MAD, annealed them. VASP, in r²SCAN+rVV10 without spin, then relaxed each glass's atoms and volume at 0 K. The melts were cooled under a load, which was chosen to bring six trial glasses near their measured densities. So fast a quench leaves more disorder than a real glass has, and the composition may really crystallise or unmix.", "cell": "Number 2 of 6. One cell's values scatter about the glass's.", "atoms_in_the_cell": {"Sb": 24, "Se": 79}, "structure": {"method": "A learned potential's quench, last relaxed in r²SCAN+rVV10 by our DFT code.", "cubic_cell_side_angstrom": 14.625, "positions_angstrom": {"Sb": [[11.5, 3.38, 8.12], [11.87, 6.2, 2.47], [8.08, 7.68, 13.85], [13.47, 8.56, 7.25], [4.82, 3.4, 7.19], [8.38, 3.41, 0.7], [4.95, 10.2, 6.24], [5.9, 5.9, 10.34], [8.72, 6.85, 6.88], [8.01, 0.34, 8.69], [6.64, 7.84, 3.22], [11.74, 14.2, 12.45], [4.77, 2.04, 10.86], [2.04, 4.57, 9.53], [1.41, 8.62, 2.2], [13.4, 7.33, 13.74], [3.42, 9.13, 9.24], [2.41, 6.09, 14.49], [1.29, 0.91, 2.45], [5.2, 0.36, 0.23], [7.9, 14.61, 12.2], [9.38, 14.06, 1.38], [9.88, 6.95, 10.42], [10.65, 10.76, 10.81]], "Se": [[10.4, 8.73, 12.42], [0.11, 1.16, 10.24], [1.28, 7.07, 10.38], [7.77, 1.34, 2.22], [13.82, 12.69, 5.21], [14.45, 12.24, 14.56], [6.52, 9.29, 12.45], [14.44, 3.39, 10.65], [12.71, 2.58, 1.47], [6.72, 13.08, 13.92], [12.34, 6.29, 6.36], [3.54, 3.18, 0.23], [9.85, 14.59, 5.46], [7.03, 5.13, 5.68], [4.69, 14.04, 6.9], [13.94, 11.75, 10.77], [9.27, 4.75, 8.38], [3.52, 2.29, 2.5], [1.55, 12.93, 5.19], [4.63, 9.5, 3.09], [7.17, 7.8, 8.7], [12.69, 11.99, 1.53], [7.93, 5.59, 12.44], [0.72, 3.85, 6.89], [1.59, 12.4, 10.78], [6.84, 2.24, 12.88], [1.22, 7.88, 6.33], [6.17, 4.5, 1.72], [8.14, 10.21, 1.27], [4.77, 7.83, 11.93], [3.86, 13.32, 1.85], [4.81, 12.54, 5.1], [6.57, 3.15, 9.29], [3.99, 5.76, 8.09], [1.82, 0.66, 5.01], [9.79, 2.21, 6.31], [13.4, 11.89, 8.48], [12.15, 13.87, 8.41], [13.75, 7.77, 9.75], [5.06, 10.06, 0.78], [13.84, 0.83, 8.03], [3.33, 0.0, 13.0], [13.42, 8.35, 1.57], [10.38, 1.1, 14.18], [2.13, 6.18, 2.47], [14.0, 14.4, 13.83], [10.47, 2.19, 10.24], [7.4, 11.99, 2.89], [9.68, 4.47, 2.93], [10.37, 8.11, 3.57], [12.12, 5.53, 10.94], [11.17, 2.63, 3.22], [10.79, 12.03, 13.32], [11.1, 14.07, 3.54], [3.19, 11.49, 0.54], [1.93, 1.74, 13.88], [5.76, 6.66, 0.83], [0.14, 3.23, 2.45], [11.22, 3.61, 12.03], [5.25, 6.49, 4.94], [13.53, 11.08, 3.54], [7.55, 9.63, 5.7], [2.71, 10.46, 11.39], [1.76, 8.69, 14.26], [8.19, 11.3, 10.23], [14.23, 5.38, 5.36], [3.01, 2.04, 8.6], [11.17, 6.12, 14.62], [5.06, 11.08, 8.62], [8.8, 12.43, 8.24], [0.05, 5.11, 13.99], [10.86, 8.69, 8.66], [6.05, 14.15, 10.25], [3.62, 4.56, 11.64], [8.67, 11.49, 4.73], [1.77, 10.02, 7.33], [2.45, 3.76, 5.37], [10.36, 9.76, 1.86], [6.64, 0.63, 6.48]]}}, "density": {"method": "The volume that VASP's r²SCAN+rVV10 gave after the learned potential's quench.", "known_error": "It was about 4% under the measured density in 32 chalcogenide glasses and films.", "g_per_cm3": 4.86}, "thermal_conductivity": {"method": "Calculated by the harmonic theory of Allen and Feldman, in r²SCAN+rVV10 without spin, by our plane-wave PAW DFT code. That relaxed the cell's atoms again at its volume, to 0.003 eV/Å, and found its force constants by perturbation theory, at 300 eV and Γ. They were interpolated to 4×4×4 wavevectors, with the long-ranged forces of the Born charges. A mode's diffusivity sums its couplings to the others by the heat flux, and we gave that sum's delta function a Gaussian's standard deviation of 0.32 meV, which is four spacings of the lower half of the modes. The modes have Bose–Einstein statistics, and the structure is frozen at every temperature. Anharmonicity, the long free paths of sound waves, any electrons' heat and a film's interfaces are left out.", "known_error": "It usually reads low, and it failed its check on changes. For about 35 chalcogenide glasses and films at room temperature, it gave a median of about 0.75 of the measured value, and 0.6 to 1.15 for eight in ten. Most bulk selenides read about 0.7, as did Ge₂Sb₂Te₅, the best-measured film, while one laboratory's films and two Te-rich glasses mostly read high. It followed the changes among bulk Ge–Ga–Se glasses, but among like tellurides it did worse than assuming none. Other temperatures are unchecked, and many such glasses soften or crystallise below 600 K.", "at_300_k_w_per_m_k": 0.153, "along_x_y_and_z_at_300_k_w_per_m_k": [0.157, 0.164, 0.138], "by_temperature_w_per_m_k": {"100 K": 0.141, "150 K": 0.148, "200 K": 0.151, "250 K": 0.152, "300 K": 0.153, "400 K": 0.154, "500 K": 0.154, "600 K": 0.154}}, "run_times": ["r²SCAN+rVV10 relaxation, perturbation theory with a field and Allen–Feldman sums in our DFT code (103 atoms): 1,253 s on 16 vCPUs (AMD EPYC)."]}